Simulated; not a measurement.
{"formula": "CmHSe", "space_group": "P-6m2", "property": "refractive index and optical absorption", "method": {"name": "r²SCAN by independent particles, moved to HSE06's gap, without excitons, local fields, phonons or spin–orbit coupling", "program": "dft", "known_error": "We have no test on magnets, and in our tests on 54 other crystals with direct gaps over 1.2 eV, it missed the refractive index measured below the gap by 3% on average."}, "notes": ["In a magnet one shift for all transitions is crude, and those within an ion's own shell, which colour many such crystals, are missing. If p, d or f levels of Cm form a band edge, spin–orbit coupling mixes them, which can shrink the spread between polarisations. r²SCAN misplaces the f levels of Cm, so the transitions from or to them are unreliable.", "Spin–orbit coupling, which is left out, narrows the band gap by an estimated 0.16 eV, and may move the onsets by as much.", "The onsets share the error of HSE06's gap. We have no test on such magnets, and in our tests on four magnetic dioxides of actinides HSE06 missed the measured gap by 0.3 eV on average.", "The remaining notes are on the crystal's structure and ground state.", "Nearly all the compounds of Cm from which the hull is built are copies of like elements' compounds, so a missing competing phase is likelier than usual.", "The gap in r²SCAN is typically 20 to 30% too narrow, by our tests.", "With spin–orbit coupling a gap in r²SCAN is usually too narrow, so it needn't be nearer the real one than the gap without.", "r²SCAN can choose the wrong magnetic order, or give one to a crystal that really has none."], "caution": "Some of these results are doubtful; see the notes after them.", "structure": {"cell": {"a": 3.924, "c": 3.998}, "sites": [["Cm", "1a", 0, 0, 0], ["H", "1c", "1/3", "2/3", 0], ["Se", "1f", "2/3", "1/3", 0.5]], "relaxed_in": "r²SCAN", "starting_structure": "a guess, made by putting other elements into another crystal's structure, with its cell estimated from like compounds, by learned potentials and a fit to DFT's volumes"}, "values": {"refractive_index_at_long_wavelengths": 2.78, "electronic_permittivity": 7.7, "refractive_index_at_589_nm": 2.98, "refractive_index_at_589_nm_by_polarisation": {"across c": 2.97, "along c": 2.99}, "birefringence_at_long_wavelengths": 0.033, "birefringence_at_589_nm": 0.025, "abbe_number": null, "onset_of_direct_absorption_at_1_per_μm_eV": 2.9, "onset_above_band_gap_eV": 0.69, "onset_of_direct_absorption_at_10_per_μm_eV": 3.49, "direct_absorption_at_589_nm_per_μm": 0, "efficiency_of_an_ideal_solar_cell_0.5_μm_thick_by_direct_absorption_percent": 4.0}, "ground_state": {"method": "r²SCAN", "program": "dft", "energy_above_hull_meV_per_atom": 0, "magnetic_order": "antiferromagnetic"}, "notes_on_the_results": {"notes": ["Every transition is moved up by 0.57 eV, which makes the least direct gap 2.84 eV, as in HSE06. The band gap in HSE06 is 2.21 eV, and without phonons nothing is absorbed between the two.", "The transition across r²SCAN's least direct gap is allowed: its Kane energy 2|p|²/m is 1.29 eV, as a mean over polarisations (1.9 across c and 0.00 along c).", "Some polarisation reaches 1 per μm at 2.85 eV, and at 3.21 eV all of them do, a spread of 0.36 eV. By axis, it is first reached at 2.87 eV across c and 3.21 eV along c.", "Up to 10 eV, the mean ε₂, smoothed by 0.1 eV, has peaks of 9.5 at 3.9 eV, 11 at 5.2 eV and 11 at 6.5 eV.", "The mean index rises by 0.1827 from 656 to 486 nm, for an Abbe number of 10.8, which doesn't count, since with phonons the crystal would absorb some of that light across its indirect gap.", "Sunlight (AM1.5G) offers 10.4 mA/cm² above the band gap of 2.21 eV, of which a film 500 nm thick on a mirror, with no reflection at its front, absorbs 2.3 by direct transitions. With only the radiative loss of a perfect absorber with that gap, a film's efficiency would be 4.0%. With so indirect a gap a real film also absorbs with a phonon's help, as silicon does, and could be far more efficient.", "The order of its spins splits polarisations that the given structure makes alike, so the spread of the onsets is unsure, and the birefringence may owe something to that order."]}, "run_times": {"this_property": ["HSE06 single point with band energies (12 atoms, 32 k-points, bands at 1 k-point, spin-polarised): 2.0 min on 16 vCPUs (Intel Xeon).", "PBEsol+U single point (12 atoms, 3×3×3 k-mesh, spin-polarised): 18 s on 4 vCPUs (Intel Xeon).", "HSE06 single point (12 atoms, 32 k-points, spin-polarised): 64 s on 16 vCPUs (Intel Xeon).", "r²SCAN single point with independent-particle optics, 2 runs (12 atoms, 432 k-points, spin-polarised): 2.9 min (1 k-point for the optics, 67 empty bands) and 32 min (91 empty bands, k·p interpolation between the k-points) on 16 vCPUs (Intel Xeon).", "Together these used 10 vCPU-hours."]}}